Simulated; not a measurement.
{"formula": "Li2TlPuO6", "space_group": "R3", "property": "orbital make-up of the electronic states", "method": {"name": "r²SCAN, with Löwdin's projections of the states", "program": "our DFT code", "known_error": "In our tests on 61 crystals, our DFT code and VASP agreed within 0.05 eV on a centre and 1 point on a share nine times in ten, but another choice of orbitals often changes a share by 10 to 60% of itself, and typically moves a centre by 0.1 eV, or by 0.3 for an early metal's d and 0.7 for a metal's p."}, "notes": ["Our DFT code projects the states on free atoms' orbitals, made orthogonal by Löwdin's method, and our own script averages over energy, so counts and shares are approximate.", "A shell's centre is the mean energy of the middle 80% of its filled states, over all its element's atoms, and its marks are the means around their 10% and 90% points. Its count includes its share of the bonds, so a formally empty shell has one too.", "What a shell has below the lowest energy that is counted, as in the 2s bands of N, O and F, is left out, so its count can be short.", "Energies are from the valence-band top, and states are counted down to −12 eV, or −17 for Tl 6s. A shell may have gaps between its marks, so its centre is a mean and needn't be a level. Weight in a distant band can pull a mark far out, and the centre too.", "In reality the 5f states of Pu are much changed by spin–orbit coupling and by correlation, which are left out, so their figures are only a rough guide.", "The shares of the highest filled and the lowest empty state are means over any states that are degenerate with them. Those within 0.3 eV can differ, since a flatter band nearby can outweigh that state.", "The rest of the states lies in shells that aren't named, such as most elements' outer s, or in no orbital, as between the atoms. Most metals' empty p shells aren't projected on, so their neighbours' counts and shares take in part of that weight.", "The d shell of Pu is wide enough to take in part of the neighbours' states, so its weight in the filled states can be too high.", "These states are calculated without spin–orbit coupling, which would split Tl 6p.", "The remaining notes are on the crystal's structure and ground state.", "A partly filled 5f shell has several states in r²SCAN, and a calculation can end in one that is up to 0.1 eV per atom above the lowest, with another gap and another ranking of the magnetic orders.", "r²SCAN puts the filled 5f levels of plutonium too high and the empty ones too low, so the real gap may be much wider than r²SCAN's, as it was by 1.5 to 2 eV in our tests of three dioxides.", "r²SCAN can choose the wrong magnetic order, or give one to a crystal that really has none."], "caution": "The crystal's structure or ground state is in some doubt; see the notes after the results.", "structure": {"cell": {"a": 5.333, "c": 14.588}, "sites": [["Li", "3a", 0, 0, 0], ["Li", "3a", 0, 0, 0.4811], ["Tl", "3a", 0, 0, 0.2088], ["Pu", "3a", 0, 0, 0.702], ["O", "9b", 0.0072, 0.7052, 0.6191], ["O", "9b", 0.0073, 0.3577, 0.4418]], "relaxed_in": "r²SCAN", "starting_structure": "a calculated one from the Alexandria database"}, "values": {"filled_shells": {"Tl 6s": {"electrons_per_atom": 0.8, "centre_eV": -5.38, "lower_mark_eV": -9.1, "upper_mark_eV": -2.7}, "Tl 6p": {"electrons_per_atom": 0.7, "centre_eV": -3.26, "lower_mark_eV": -4.0, "upper_mark_eV": -1.1}, "Pu 6d": {"electrons_per_atom": 1.7, "centre_eV": -3.29, "lower_mark_eV": -4.6, "upper_mark_eV": -2.1}, "Pu 5f": {"electrons_per_atom": 4.7, "centre_eV": -1.7, "lower_mark_eV": -3.2, "upper_mark_eV": -0.5}, "O 2p": {"electrons_per_atom": 4.7, "centre_eV": -2.02, "lower_mark_eV": -4.1, "upper_mark_eV": -0.4}}, "shares_within_0.3_eV_of_the_valence_band_top_percent": {"O 2p": 81, "Pu 5f": 10, "the rest": 8}, "shares_within_0.3_eV_of_the_conduction_band_bottom_percent": {"Pu 5f": 73, "Tl 6s": 13, "O 2p": 8, "Pu 6d": 1, "Tl 6p": 1, "the rest": 5}, "shares_of_the_highest_filled_state_percent": {"O 2p": 76, "Pu 5f": 14, "the rest": 9}, "shares_of_the_lowest_empty_state_percent": {"Pu 5f": 76, "Tl 6s": 15, "O 2p": 4, "the rest": 5}}, "ground_state": {"method": "r²SCAN", "program": "our DFT code", "energy_above_hull_meV_per_atom": 65, "magnetic_order": "antiferromagnetic"}, "notes_on_the_results": {"notes": ["The remaining notes are on the crystal's structure and ground state.", "The ground state's moments on plutonium are the spins alone, without the orbital moments that spin–orbit coupling brings. The real moments on plutonium, and their order, may be quite different, or they may vanish."]}, "run_times": {"this_property": ["Our DFT code, r²SCAN single point with density of states (20 atoms, 6×6×6 k-mesh, 12×12×12 k-mesh for the density of states, spin-polarised): 3.9 min on 16 vCPUs (Intel Xeon)."]}}